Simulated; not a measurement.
{"formula": "C15H23NO5", "space_group": "P1", "property": "refractive index and optical absorption", "method": {"name": "r²SCAN+rVV10 by independent particles, moved to HSE06's gap, without excitons, local fields, phonons or spin–orbit coupling", "program": "dft", "known_error": "In our tests on three crystals of molecules or rare-gas atoms the refractive index was 6 to 9% too high, partly because their relaxed cells are denser than the measured ones."}, "notes": ["Local fields, which are strong in a molecule or a molecular ion, would lower the index most along its bonds, and can halve the birefringence, though they hardly changed a carbonate's.", "The onsets rest on HSE06's gap, which is too narrow in such crystals, and leave out excitons, which lower a real edge and so take back much of that error, or reverse it. In our two tests, that gap lay 0.3 and 0.4 eV above the measured edge of absorption.", "Coordinates of k are in the reciprocal axes of the conventional cell.", "The remaining notes are on the crystal's structure and ground state.", "In a crystal of molecules, the gap in r²SCAN+rVV10 was typically 35 to 45% narrower than by G₀W₀ in our tests."], "structure": {"cell": {"a": 6.082, "b": 7.807, "c": 8.508, "alpha": 70.68, "beta": 71.23, "gamma": 82.26}, "sites": [["C", "1a", 0, 0, 0], ["C", "1a", 0.0043, 0.8145, 0.1417], ["C", "1a", 0.0114, 0.3991, 0.4455], ["C", "1a", 0.0626, 0.139, 0.0687], ["C", "1a", 0.1446, 0.9147, 0.4073], ["C", "1a", 0.1829, 0.0043, 0.8274], ["C", "1a", 0.2361, 0.4471, 0.3839], ["C", "1a", 0.3956, 0.4136, 0.2321], ["C", "1a", 0.4517, 0.4865, 0.7378], ["C", "1a", 0.608, 0.4855, 0.1463], ["C", "1a", 0.7162, 0.9672, 0.5248], ["C", "1a", 0.7582, 0.0453, 0.9761], ["C", "1a", 0.8493, 0.4518, 0.591], ["C", "1a", 0.9139, 0.9597, 0.365], ["C", "1a", 0.9287, 0.6638, 0.0974], ["H", "1a", 0.0427, 0.2769, 0.9855], ["H", "1a", 0.1292, 0.7888, 0.5153], ["H", "1a", 0.143, 0.9112, 0.7697], ["H", "1a", 0.1845, 0.7793, 0.1439], ["H", "1a", 0.1814, 0.0245, 0.447], ["H", "1a", 0.1907, 0.1416, 0.7357], ["H", "1a", 0.2452, 0.1164, 0.0683], ["H", "1a", 0.2906, 0.9002, 0.297], ["H", "1a", 0.2933, 0.5207, 0.4513], ["H", "1a", 0.285, 0.4657, 0.7267], ["H", "1a", 0.355, 0.9656, 0.845], ["H", "1a", 0.3376, 0.3304, 0.1741], ["H", "1a", 0.4682, 0.4057, 0.8653], ["H", "1a", 0.4675, 0.629, 0.7214], ["H", "1a", 0.5524, 0.9911, 0.4931], ["H", "1a", 0.6256, 0.6466, 0.2949], ["H", "1a", 0.628, 0.0449, 0.0995], ["H", "1a", 0.7154, 0.4569, 0.0281], ["H", "1a", 0.7127, 0.8395, 0.6289], ["H", "1a", 0.7105, 0.9482, 0.9257], ["H", "1a", 0.7397, 0.078, 0.5685], ["H", "1a", 0.7559, 0.1803, 0.8828], ["H", "1a", 0.9433, 0.331, 0.3795], ["O", "1a", 0.0545, 0.6059, 0.9811], ["O", "1a", 0.6268, 0.4309, 0.6019], ["O", "1a", 0.8571, 0.8225, 0.3073], ["O", "1a", 0.8988, 0.5086, 0.6925], ["O", "1a", 0.9137, 0.1317, 0.2382], ["N", "1a", 0.7067, 0.6049, 0.1891]], "relaxed_in": "r²SCAN+rVV10", "starting_structure": "a measured one from the Crystallography Open Database"}, "values": {"refractive_index_at_long_wavelengths": 1.72, "electronic_permittivity": 3.0, "refractive_index_at_589_nm": 1.8, "refractive_index_at_589_nm_by_polarisation": {"at 52° from b": 1.56, "at 32° from c": 1.67, "at 34° from a": 2.18}, "birefringence_at_long_wavelengths": 0.429, "birefringence_at_589_nm": 0.617, "abbe_number": 8.8, "onset_of_direct_absorption_at_1_per_μm_eV": 3.21, "onset_above_band_gap_eV": 0.02, "onset_of_direct_absorption_at_10_per_μm_eV": 3.21, "direct_absorption_at_589_nm_per_μm": 0, "efficiency_of_an_ideal_solar_cell_0.5_μm_thick_by_direct_absorption_percent": 2.7}, "ground_state": {"method": "r²SCAN+rVV10", "program": "dft", "energy_above_hull_meV_per_atom": 168, "magnetic_order": "none"}, "notes_on_the_results": {"notes": ["Every transition is moved up by 0.71 eV, which makes the least direct gap 3.21 eV, as in HSE06. The band gap in HSE06 is 3.19 eV, and without phonons nothing is absorbed between the two.", "The transition across r²SCAN+rVV10's least direct gap, at the zone-boundary point k = (0, 0.5, 0.5), is allowed: its Kane energy 2|p|²/m is 1.86 eV, as a mean over polarisations.", "Some polarisation reaches 1 per μm at 3.21 eV, and each has done so by 5.00 eV. But they don't all reach it at once until 5.39 eV.", "Up to 10 eV, the mean ε₂, smoothed by 0.1 eV, has 5 peaks, of which the lowest in energy and the most prominent are 4.1 at 3.3 eV, 0.63 at 5.5 eV, 0.79 at 7.5 eV and 1.4 at 8.7 eV.", "The mean indices, the absorption, its onsets and the efficiency are from n and k averaged over the three principal polarisations, whose permittivities are the eigenvalues of the complex tensor. The electronic permittivity is the mean of those eigenvalues in the static limit, and so needn't be the mean index squared.", "Sunlight (AM1.5G) offers 1.1 mA/cm² above the band gap of 3.19 eV, of which a film 500 nm thick on a mirror, with no reflection at its front, absorbs 1.0. With only the radiative loss of a perfect absorber with that gap, a film's efficiency would be 2.7%.", "At photon energies where a polarisation has a negative ε₁ and an ε₂ under 0.05, it reflects light and hardly absorbs it, so its k counts as zero in the absorption, the onsets and the efficiency.", "The remaining notes are on the crystal's structure and ground state.", "Its volume ends 6% smaller than in the measured structure from which it began. The calculation leaves out thermal and zero-point expansion."]}, "run_times": {"this_property": ["HSE06 single point with band energies (44 atoms, 36 k-points, bands at 6 k-points): 31 s on 16 vCPUs (AMD EPYC).", "r²SCAN+rVV10 single point with independent-particle optics (44 atoms, 48 k-points, 24-point k-mesh for the optics, 155 bands, k·p interpolation between the k-points): 34 s on 16 vCPUs (Intel Xeon).", "r²SCAN+rVV10 single point with independent-particle optics (44 atoms, 48 k-points, 1 k-point for the optics, 55 empty bands): 25 s on 16 vCPUs (AMD EPYC).", "Together these used 24 vCPU-minutes."]}}